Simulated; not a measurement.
{"formula": "Rb3Na2MgF9", "space_group": "P-3m1", "property": "electric field gradients and quadrupole couplings", "method": {"name": "r²SCAN", "program": "dft", "known_error": "In our tests on 74 crystals, none a known magnet or with a U, 83 quadrupole couplings lay typically 10% from the measured ones, but small ones can be far off, and in four salts with nearly degenerate d orbitals Fe's Mössbauer splittings were mostly 1.6 to 3 times too large."}, "notes": ["The gradients are for atoms at rest. Vzz is the tensor's principal value of largest size. A coupling is the size of eQVzz/h, for the isotope's tabulated quadrupole moment Q (Stone, IAEA, INDC(NDS)-0833, 2021). A site's number counts its element's sites in the structure's order.", "The gradients are those of the magnetic state, whose order, uneven filling of the orbitals or slight distortion can give a site a gradient or an asymmetry that the structure's symmetry forbids. Where it makes a site's atoms differ, the largest is given. An NQR line leaves out the hyperfine field of that order, which would split it.", "The remaining notes are on the crystal's structure and ground state.", "r²SCAN can give a metal moments that are too large, or that the real one lacks, and can choose the wrong order."], "caution": "Some of these results are doubtful; see the notes after them.", "structure": {"cell": {"a": 5.931, "c": 7.679}, "sites": [["Rb", "1a", 0, 0, 0], ["Rb", "2d", "1/3", "2/3", 0.3316], ["Na", "2d", "1/3", "2/3", 0.8101], ["Mg", "1b", 0, 0, 0.5], ["F", "3e", 0.5, 0, 0], ["F", "6i", 0.1551, 0.8449, 0.6497]], "relaxed_in": "r²SCAN", "starting_structure": "a calculated one from the Alexandria database"}, "values": {"sites": {"Rb1": {"Vzz_1e21_V_per_m2": 1.42, "asymmetry": 0.0, "isotope": "87Rb", "quadrupole_coupling_size_MHz": 4.58, "highest_NQR_line_MHz": 2.29}, "Rb2": {"Vzz_1e21_V_per_m2": 1.47, "asymmetry": 0.0, "isotope": "87Rb", "quadrupole_coupling_size_MHz": 4.74, "highest_NQR_line_MHz": 2.37}, "Na": {"Vzz_1e21_V_per_m2": -0.27, "asymmetry": 0.0, "Vzz_axis": "along c", "isotope": "23Na", "quadrupole_coupling_size_MHz": 0.671, "highest_NQR_line_MHz": 0.336}, "Mg": {"Vzz_1e21_V_per_m2": -0.13, "asymmetry": 0.0, "isotope": "25Mg", "quadrupole_coupling_size_MHz": 0.638, "highest_NQR_line_MHz": 0.192}, "F1": {"Vzz_1e21_V_per_m2": 16.3, "asymmetry": 0.1}, "F2": {"Vzz_1e21_V_per_m2": 3.64, "asymmetry": 0.2}}}, "ground_state": {"method": "r²SCAN", "program": "dft", "energy_above_hull_meV_per_atom": 64, "magnetic_order": "ferromagnetic"}, "notes_on_the_results": {"notes": ["At Rb1, Rb2, Mg, F1 and F2, a coarser mesh of k-points may change the gradient by up to a quarter, or by 0.04 × 10²¹ V/m² where it is small.", "The remaining notes are on the crystal's structure and ground state.", "The ground state's Fermi level lies about 0.2 eV below a gap of about 7.8 eV, with 2 holes between them for every 15 atoms. The crystal's carriers and moments are those of holes in its anions' p bands. A functional without exact exchange spreads such holes too far, and so can a hybrid on the same symmetric structure. A real crystal would probably trap them, on single anions or in bonds between two, and not be a magnetic metal."]}, "run_times": {"this_property": ["r²SCAN single point with electric field gradients, 2 runs (15 atoms, spin-polarised): 28 s (525 k-points) and 52 s (972 k-points) on 16 vCPUs (Intel Xeon)."]}}